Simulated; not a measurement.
{"formula": "Mg2P2Se6", "space_group": "C2/m", "property": "refractive index and optical absorption", "method": {"name": "r²SCAN+rVV10 by independent particles, moved to HSE06's gap, without excitons, local fields, phonons or spin–orbit coupling", "program": "dft", "known_error": "In our tests on 54 crystals with direct gaps over 1.2 eV, it missed the refractive index measured below the gap by 3% on average, while Abbe numbers were about a quarter too high, and absorption near the edge was often only half the measured."}, "notes": ["Local fields would lower the index and the absorption most for light polarised perpendicular to its layers. In our tests on four layered semiconductors, that index less the one within the layers was 0.2 to 0.6 too high, so a large birefringence may be half the real one, and a small one many times too small or of the wrong sign.", "The onsets share the error of HSE06's gap. In our tests on 150 semiconductors to which it gave 1 to 4 eV, HSE06 missed the measured gap by 0.3 eV on average, and was up to about 1 eV too narrow in ionic ones.", "Coordinates of k are in the reciprocal axes of the conventional cell.", "The remaining notes are on the crystal's structure and ground state.", "The gap in r²SCAN+rVV10 is typically 20 to 30% too narrow, by our tests."], "structure": {"cell": {"a": 6.389, "b": 11.071, "c": 7.127, "beta": 106.97}, "sites": [["Mg", "4g", 0, 0.1671, 0], ["P", "4i", 0.447, 0, 0.8371], ["Se", "4i", 0.2512, 0, 0.2505], ["Se", "8j", 0.2468, 0.335, 0.2519]], "relaxed_in": "r²SCAN+rVV10", "starting_structure": "a calculated one from the Alexandria database"}, "values": {"refractive_index_at_long_wavelengths": 2.5, "electronic_permittivity": 6.27, "refractive_index_at_589_nm": 2.66, "refractive_index_at_589_nm_by_polarisation": {"perpendicular to the ab plane": 2.37, "along b": 2.79, "along a": 2.79}, "birefringence_at_long_wavelengths": 0.351, "birefringence_at_589_nm": 0.427, "abbe_number": 13, "onset_of_direct_absorption_at_1_per_μm_eV": 3.45, "onset_above_band_gap_eV": 0.56, "onset_of_direct_absorption_at_10_per_μm_eV": 3.74, "direct_absorption_at_589_nm_per_μm": 0, "efficiency_of_an_ideal_solar_cell_0.5_μm_thick_by_direct_absorption_percent": 1.7}, "ground_state": {"method": "r²SCAN+rVV10", "program": "dft", "energy_above_hull_meV_per_atom": 0, "magnetic_order": "none"}, "notes_on_the_results": {"notes": ["Every transition is moved up by 0.57 eV, which makes the least direct gap 2.90 eV, as in HSE06. That is also its band gap, to within 0.02 eV.", "The transition across r²SCAN+rVV10's least direct gap, at a point near k = (0.67, 0, −0.53), is forbidden or nearly so: its Kane energy 2|p|²/m is under 0.01 eV. The first transition at that point whose mean Kane energy is 1 eV or more lies 1.04 eV higher.", "Direct absorption that is under 1 per μm, but can still matter in a thick piece, begins at the least direct gap of 2.90 eV.", "Some polarisation reaches 1 per μm at 3.42 eV, and at 3.51 eV all of them do, a spread of 0.09 eV. The first polarisation lies along b and the last nearly perpendicular to the ab plane, 90° apart.", "Up to 10 eV, the mean ε₂, smoothed by 0.1 eV, has peaks of 7.3 at 4.2 eV, 11 at 5.0 eV and 9.2 at 7.4 eV.", "Sunlight (AM1.5G) offers 2.5 mA/cm² above the band gap of 2.89 eV, of which a film 500 nm thick on a mirror, with no reflection at its front, absorbs 0.7. With only the radiative loss of a perfect absorber with that gap, a film's efficiency would be 1.7%."]}, "run_times": {"this_property": ["HSE06 single point with band energies (10 atoms, 36 k-points, bands at 7 k-points): 20 s on 16 vCPUs (AMD EPYC).", "r²SCAN+rVV10 single point with independent-particle optics (10 atoms, 80 k-points, 108 bands, k·p interpolation between the k-points): 48 s on 4 vCPUs (AMD EPYC).", "r²SCAN+rVV10 single point with independent-particle optics (10 atoms, 80 k-points, 1 k-point for the optics, 18 empty bands): 29 s on 4 vCPUs (AMD EPYC).", "Together these used 10 vCPU-minutes."]}}